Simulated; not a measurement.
{"formula": "AgCuHgSiS4", "space_group": "I-4", "property": "point defect", "of": {"defect": "N on S's site"}, "method": {"name": "HSE06 supercell at one k-point, with the atoms held where r²SCAN left them after a search in PBEsol, and corrected for its size", "program": "VASP 6.6.1, with our DFT code for the band gap and the permittivities, and pydefect 0.10.1 for the correction", "known_error": "Only two deep acceptors' levels were checked, which were 0.06 and 0.13 eV deeper than measured; it binds localised holes less deeply than our study in r²SCAN, by up to 2 eV in the widest gaps."}, "notes": ["Charges from +3 to −1 were calculated, in a supercell of 48 atoms whose images lie 10.3 Å apart. There, at one mean-value k-point, away from Γ, VASP relaxed 14 defect structures with PBEsol, and then, with r²SCAN, the best at each charge that the defect held. A relaxation stops, often at its first step in the second functional, once it is predicted to gain under 4 meV more in the first or 8 meV in the second, and that gain is counted. One that runs out of steps may have up to 50 meV left. The size correction (after Kumagai and Oba) uses a static permittivity of 10.4 to 15.5 by axis.", "Only the nearest neighbours are listed, so longer bonds may be left out.", "The remaining notes are on the crystal's structure and ground state.", "r²SCAN puts Cu's and Ag's filled d levels too high, so such a compound's gap is typically 0.6 to 1.1 eV too narrow, and can close."], "structure": {"cell": {"a": 5.574, "c": 10.657}, "sites": [["Ag", "2a", 0, 0, 0], ["Cu", "2b", 0, 0, 0.5], ["Hg", "2c", 0, 0.5, 0.25], ["Si", "2d", 0, 0.5, 0.75], ["S", "8g", 0.197, 0.2662, 0.6277]], "relaxed_in": "r²SCAN", "starting_structure": "a calculated one from the Open Quantum Materials Database"}, "values": {"host_band_gap_eV": 1.46, "stable_charges": [0, -1], "further_charges_may_be_stable": true, "transition_levels": [{"charges": "0/-1", "above_valence_band_eV": 0.61, "below_conduction_band_eV": 0.85}]}, "ground_state": {"method": "r²SCAN", "program": "our DFT code", "energy_above_hull_meV_per_atom": 7, "magnetic_order": "none"}, "notes_on_the_results": {"notes": ["VASP then ran HSE06 on four of the defect's structures and on the perfect cell, with the atoms held. Those are the states that were stable in r²SCAN or might become so, and the hybrid hasn't tested any other charge. The valence-band top is the perfect cell's highest level, moved by r²SCAN's step from its k-point to the true top, and the gap of 1.5 eV is HSE06's by our DFT code. These values leave out spin–orbit coupling, which narrows the ground state's gap by 0.03 eV.", "As the Fermi level rises through the gap, the defect's charge goes from 0 to −1. (0/−1) lies 0.61 eV above the valence-band top and 0.85 eV below the conduction-band bottom. No positive state was found to be stable in the gap (but no starting structure put a second hole into the first one's distortion).", "Counting from the valence-band top, the study from r²SCAN's energies, in the same gap, has (0/−1) at 0.58 eV. That study's energy at a charge of 0 isn't plain r²SCAN's, whose self-interaction tends to spread a carrier. The trapped hole's energy is taken from its orbital, as calculated in the same structure without that carrier.", "At a charge of −1, it has 1 Si at 1.68 Å, 1 Cu at 1.96 Å, 1 Hg at 2.23 Å and 1 Ag at 2.26 Å, where S had 1 Si at 2.15 Å, 1 Cu at 2.29 Å, 1 Ag at 2.53 Å and 1 Hg at 2.60 Å. At a charge of 0, with one unpaired electron and 64% of the atoms' spin on one Cu and one N, it has 1 Si at 1.70 Å, 1 Cu at 1.91 Å, 1 Ag at 2.19 Å and 1 Hg at 2.32 Å, where S had 1 Si at 2.15 Å, 1 Cu at 2.29 Å, 1 Ag at 2.53 Å and 1 Hg at 2.60 Å, and lies 0.3 Å off the site.", "With self-interaction taken out, the study in r²SCAN traps a hole 0.58 eV from the valence-band top, at a charge of 0. Methods can differ by half an eV or more on such a carrier, even on one structure."]}, "run_times": {"this_property": ["Our DFT code, r²SCAN single point (8 atoms, 4×4×4 k-mesh): 6 s on 4 vCPUs (AMD EPYC).", "Our DFT code, HSE06 single point with band energies (8 atoms, 5×5×5 k-mesh, bands at 2 k-points): 60 s on 16 vCPUs (AMD EPYC).", "Our DFT code, r²SCAN single point with band energies (8 atoms, 128 k-points, bands at 4 k-points): 11 s on 4 vCPUs (AMD EPYC).", "Our DFT code, r²SCAN DFPT Γ-point phonons, permittivity and Born charges with their ground state (8 atoms, 245 k-points, 980-point k-mesh for the density and further k-points of its own for the field's response): 62 s on 16 vCPUs (AMD EPYC).", "pydefect, finite-size charge corrections, 21 runs: 2 to 4 s each on 4 vCPUs, summing to 48 s.", "Its runs, timed or not, include those on the perfect crystal, and the semilocal search for the defect's structures."]}}